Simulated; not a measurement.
{"formula": "LaAuAl", "space_group": "Pnma", "property": "surface energy and work function", "of": {"face": "(1 0 0)", "termination": "Au, with Al at 0.18 Å beneath it as cut"}, "method": {"name": "r²SCAN on a slab", "program": "dft", "known_error": "In our r²SCAN tests, work functions were 0.2 eV too low on average and up to 0.7 (37 faces of 16 crystals), and five elements' mean surface energies within 21% of measurement; compounds' are untested."}, "notes": ["The surface stress is rough: in our test on one face of a metal, it went from 0.8 to 1.9 N/m with the mesh and the thickness.", "The cut breaks 16.7 La–Al (3.38 to 3.48 Å), 16.7 La–Au (3.14 to 3.48 Å), 5.6 Au–Al (2.71 Å) and 5.6 La–La (3.97 Å) bonds per nm², for the two new faces together.", "The slab is bare and stoichiometric. A learned potential (PET-OMat) chose its cut and starting positions, from which r²SCAN relaxed it. A reconstruction may have been missed, and no other thickness was tried.", "The values leave out spin–orbit coupling.", "The remaining notes are on the crystal's structure and ground state.", "A real form can lie above another if it is made at high pressure or temperature. DFT can also misrank two forms, as r²SCAN puts rutile above anatase, and hcp Co above bcc."], "values": {"surface_energy_J_per_m2": 1.26, "work_function_eV": 4.04, "tensile_surface_stress_averaged_over_directions_N_per_m": 0.4, "outer_atoms_move_out_from_slab_middle_A": {"Au": -0.35}}, "structure": {"cell": {"a": 7.731, "b": 4.67, "c": 7.696}, "sites": [["La", "4c", 0.0134, 0.25, 0.1903], ["Au", "4c", 0.3065, 0.25, 0.9081], ["Al", "4c", 0.1706, 0.25, 0.5832]], "relaxed_in": "r²SCAN", "starting_structure": "a calculated one from the Materials Project", "slab": {"atoms": 24, "thickness_A": 15.5, "surface_cell": {"a": 4.67, "b": 7.7, "gamma": 90.0}}}, "ground_state": {"method": "r²SCAN", "program": "dft", "energy_above_hull_meV_per_atom": 23, "magnetic_order": "none"}, "notes_on_the_results": {"notes": ["Another cut of this face gives 1.13 J/m².", "The remaining notes are on the crystal's structure and ground state.", "The crystal lies 23 meV per atom above another structure of this formula, one from OQMD in space group Imm2."]}, "run_times": {"this_property": ["The learned potential PET-OMat, first guess at the structure, which DFT may not use (12 atoms): 12 s on 4 vCPUs (Intel Xeon).", "The learned potential PET-OMat, screening and relaxations of candidate slabs, 3 runs (at most 112 atoms): from 46 s (1 face) to 4.3 min (15 faces) on 16 vCPUs (Intel Xeon), summing to 5.9 min.", "r²SCAN relaxation in a fixed cell, 4 runs (24 atoms, cell with vacuum): from 39 s (40 k-points, 4 steps) to 92 s (40 k-points, 6 steps) on 16 vCPUs (AMD EPYC), summing to 4.1 min.", "r²SCAN single point, 7 runs: from 16 s (12 atoms, 756 k-points) to 85 s (24 atoms, 96 k-points, cell with vacuum) on 16 vCPUs (AMD EPYC), summing to 5.3 min.", "Together these used 4.1 vCPU-hours.", "These runs were for 4 cuts of its faces together."]}}